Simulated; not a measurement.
{"formula": "PrMn2O5", "space_group": "Pbam", "property": "magnetic ground state among collinear orders", "method": {"name": "r²SCAN+U (U = 1.7 eV on Mn)", "program": "our DFT code", "known_error": "On oxides and halides with a U in our tests, it told rightly whether a magnet has a net moment or is an antiferromagnet in 158 of 184, missed measured ordered moments by 0.3 μB on average, and gave an order to 10 of 11 that really have none. Its competing phases and elements may have used one too. Put on one zero, their energies agreed within 0.13 meV per atom in nine of ten, but about one magnetic run in fifty ended in another state."}, "notes": ["The moments are spins alone, and a site's is that within a sphere whose radius is about 0.4 of its atom's shortest bond.", "A label such as Mn1 counts that element's sites, in the structure's order.", "Pr is calculated as trivalent, with its 4f electrons held in the core, so their moment and levels are left out. Its PAW file is pslibrary's, regenerated with an added f projector that was set by agreement with VASP.", "Pr's filled 4f level can really lie above the anions' bands, and narrow the gap greatly.", "In our tests on oxides, the gap in r²SCAN with a U missed measured ones by 0.5 eV on average, and was about as often too wide as too narrow."], "caution": "Some of these results are doubtful; see the notes after them.", "values": {"magnetic_order_without_4f_moments": "antiferromagnetic", "kind_of_order_is_decided_in_this_method": true, "net_moment_without_4f_moments_μB_per_formula_unit": 0.0, "site_moments_without_4f_moments_μB": {"Mn1": [2.64, -2.64], "Mn2": [3.28, -3.28], "O3": [0.03, -0.03]}, "list_of_orders": [{"order": "the ground state's order (spins opposed in none of the Mn1–Mn1 pairs at 2.78 Å, all of the Mn2–Mn2 pairs at 2.92 Å, none of the Mn1–Mn1 pairs at 2.97 Å, none of the Mn1–Mn2 pairs at 3.42 Å, half at 3.65 Å and 1/3 of the Mn1–Mn1 pairs at 5.76 Å)", "energy_meV_per_magnetic_atom": -2.4}, {"order": "parallel spins", "energy_meV_per_magnetic_atom": 0}, {"order": "spins opposed in none of the Mn1–Mn1 pairs at 2.78 Å, none of the Mn2–Mn2 pairs at 2.92 Å, all of the Mn1–Mn1 pairs at 2.97 Å, none of the Mn1–Mn2 pairs at 3.42 Å, none at 3.65 Å and 1/3 of the Mn1–Mn1 pairs at 5.76 Å", "energy_meV_per_magnetic_atom": 0.4}, {"order": "spins opposed in all of the Mn1–Mn1 pairs at 2.78 Å, all of the Mn2–Mn2 pairs at 2.92 Å, none of the Mn1–Mn1 pairs at 2.97 Å, half of the Mn1–Mn2 pairs at 3.42 Å, half at 3.65 Å and 1/3 of the Mn1–Mn1 pairs at 5.76 Å", "energy_meV_per_magnetic_atom": 2.1}]}, "structure": {"cell": {"a": 7.588, "b": 8.686, "c": 5.739}, "sites": [["Pr", "4g", 0.1427, 0.3273, 0], ["Mn", "4e", 0, 0, 0.2584], ["Mn", "4h", 0.0889, 0.6489, 0.5], ["O", "4f", 0, 0.5, 0.2796], ["O", "4g", 0.1549, 0.0505, 0], ["O", "4h", 0.1513, 0.0617, 0.5], ["O", "8i", 0.0961, 0.7944, 0.251]], "relaxed_in": "r²SCAN+U (U = 1.7 eV on Mn)", "starting_structure": "a measured one from the Crystallography Open Database"}, "ground_state": {"method": "r²SCAN+U", "program": "our DFT code", "energy_above_hull_meV_per_atom": 0}, "notes_on_the_results": {"notes": ["By their coarse meshes of k-points, the list's energies can be several meV off.", "Spins are parallel out to 2.77 Å, and opposed in all of the Mn2–Mn2 pairs at 2.92 Å and in none of the Mn1–Mn1 pairs at 2.97 Å.", "This is the lowest state found from 45 collinear starts. The list's distances and energies, per Mn, are from rougher runs with fewer k-points, on the structure relaxed from parallel spins. With the two compared states relaxed and with the full k-points, this state lies 3.4 meV per Mn below parallel spins. The list leaves out further states, from +0.8 up.", "The electrons with a U may settle in several states, and this is the lowest that a search found in this cell."]}}